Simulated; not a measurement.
{"formula": "SrGa2S4", "space_group": "Fddd", "property": "relaxed structure and ground state", "method": {"name": "AM05", "program": "VASP 6.6.1", "in_general": "The crystal is relaxed with density functional theory in VASP, a plane-wave PAW code, using AM05, a GGA functional, with spin. DFT starts from a learned potential's guess (PET-MAD or PET-OMat) where that lies near the starting structure, and from the starting structure too where the guess goes far. A few collinear magnetic orders are tried wherever a moment survives, and the relaxation keeps the starting symmetry unless such an order lowers it. All this is at 0 K, for perfectly ordered crystals, without zero-point energy, spin–orbit coupling, a Hubbard U or long-range dispersion forces. VASP gives the energies, forces and stresses, and our own optimiser moves the atoms and the cell, with the stress corrected for the finite cutoff."}, "values": {"volume_Å3_per_atom": 23.39, "density_g_per_cm3": 3.6, "band_gap_eV": 2.88, "least_direct_gap_eV": 2.9, "magnetic_order": "none"}, "structure": {"origin_choice": 2, "cell": {"a": 12.191, "b": 20.489, "c": 20.978}, "sites": [["Sr", "8a", 0.125, 0.125, 0.125], ["Sr", "8b", 0.125, 0.125, 0.625], ["Sr", "16g", 0.125, 0.125, 0.3734], ["Ga", "32h", 0.0856, 0.3038, 0.2498], ["Ga", "32h", 0.1235, 0.2627, 0.7505], ["S", "32h", 0.0012, 0, 0.9177], ["S", "32h", 0.0012, 0.2503, 0.668], ["S", "32h", 0.0041, 0.3449, 0.499], ["S", "32h", 0.0157, 0.0784, 0.751]], "relaxed_in": "AM05", "starting_structure": "a calculated one from the Materials Project", "before_relaxation": {"space_group": "Fddd", "origin_choice": 2, "cell": {"a": 12.242, "b": 20.575, "c": 20.993}, "sites": [["Sr", "8a", 0.125, 0.125, 0.125], ["Sr", "8b", 0.125, 0.125, 0.625], ["Sr", "16g", 0.125, 0.125, 0.3733], ["Ga", "32h", 0.0857, 0.3034, 0.2499], ["Ga", "32h", 0.1235, 0.2628, 0.7504], ["S", "32h", 0.001, 0, 0.9179], ["S", "32h", 0.0011, 0.2503, 0.6683], ["S", "32h", 0.0061, 0.3452, 0.499], ["S", "32h", 0.0149, 0.0772, 0.751]]}}, "notes_on_the_results": {"notes": ["Relaxed SrGa₂S₄: space group Fddd, 56 atoms in the primitive cell, 23.39 Å³ per atom, 3.60 g/cm³", "Neighbours: Sr1, Sr2 and Sr3 have 8 S at 3.10 to 3.13 Å. Ga1 and Ga2 have 4 S at 2.25 to 2.30 Å [GaS₄, with angles of 97 to 123°]. S1 and S2 have 2 Ga at 2.30 Å (83° apart) and 2 Sr at 3.10 to 3.13 Å. S3 and S4 have 2 Ga at 2.25 to 2.30 Å (113° apart) and 2 Sr at 3.10 to 3.11 Å. The shortest Ga–Ga distance is 3.04 Å and Sr–Ga 3.86 Å.", "Elemental S couldn't be calculated in AM05, so there is no formation energy.", "Magnetism: no moments survive from a start with parallel spins.", "Band gap (AM05): 2.88 eV, indirect, from a point near k = (0, 0.71, 0) to a point near k = (0, 0.33, 0). At their nearest, the two edges' k-points lie 0.11 Å⁻¹ apart. The least direct gap is 2.90 eV, at a point near k = (0, 0.44, 0). Here k is in the reciprocal axes of the conventional cell."]}, "run_times": {"this_calculation": ["The learned potential PET-MAD, first guess at the structure, which DFT may not use (56 atoms): 9 s on 4 vCPUs (AMD EPYC).", "VASP, AM05 single point, 2 runs (56 atoms): 8.2 min (4 k-points, spin-polarised, light settings) and 19 min (16 k-points) on 32 vCPUs (AMD EPYC).", "The learned potential PET-OMat, finite-difference Hessian to precondition DFT's relaxation (56 atoms): 11 s on 4 vCPUs (AMD EPYC).", "VASP, AM05 relaxation (56 atoms, 4 k-points, 3 steps): 9.6 min on 32 vCPUs (AMD EPYC).", "VASP, AM05 single point with band energies (56 atoms, 2×2×2 k-mesh, bands at 71 k-points): 29 min on 32 vCPUs (AMD EPYC).", "Together these used 35 vCPU-hours."]}}